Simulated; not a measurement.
{"formula": "Sr2CrPt3As4", "space_group": "P-4m2", "property": "altermagnetism and spin splitting", "method": {"name": "r²SCAN", "program": "dft", "known_error": "Its classing of a given order agreed with a second analysis for all 137 antiferromagnets in our tests, so it is as sure as the calculated order and structure."}, "notes": ["In the calculated order, spins are opposed in half of the Cr–Cr pairs at 4.40 Å and in all at 6.22 Å. The real crystal's pattern can be another.", "The values leave out spin–orbit coupling.", "The remaining notes are on the crystal's structure and ground state.", "r²SCAN puts the magnetic metals Cr, Fe and Co too low in energy beside many of their compounds, so one that has been made can seem unstable, most of all where that element is among its competing phases.", "r²SCAN can give a metal moments that are too large, or that the real one lacks, and can choose the wrong order."], "caution": "The crystal's structure or ground state is in some doubt; see the notes after the results.", "structure": {"cell": {"a": 4.399, "c": 10.356}, "sites": [["Sr", "2g", 0, 0.5, 0.2555], ["Cr", "1a", 0, 0, 0], ["Pt", "1b", 0.5, 0.5, 0], ["Pt", "2g", 0, 0.5, 0.6187], ["As", "1c", 0.5, 0.5, 0.5], ["As", "1d", 0, 0, 0.5], ["As", "2g", 0, 0.5, 0.863]], "relaxed_in": "r²SCAN", "starting_structure": "a calculated one from the Alexandria database"}, "values": {"is_altermagnet": false, "largest_spin_moment_within_a_sphere_μB": 3.42}, "ground_state": {"method": "r²SCAN", "program": "dft", "energy_above_hull_meV_per_atom": 78, "magnetic_order": "antiferromagnetic"}, "notes_on_the_results": {"notes": ["It isn't an altermagnet, since a translation takes one spin's atoms to the other's, which makes the two spins' bands the same at every k-point. None of the orders that were searched is one.", "The remaining notes are on the crystal's structure and ground state.", "In its magnetic order, a distortion shifts atoms by up to 0.03 Å, which is averaged out in the structure that is given."]}}